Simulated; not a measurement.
{"title": "NF₃ breaking its N–F bond, on bare Re(0001)", "sort": "an etchant's dissociation", "process": "chemical etching, by neutral molecules or atoms in a vacuum, with no ions, light or solvent", "equation": "the surface + NF₃(g) → F (on 1 Re) + NF₂ (on 1 Re)", "notation": "A star marks an atom that is bound to the rest of the solid, a dot a dangling bond, and (g) one molecule or atom in the gas.", "surface": "bare Re(0001).", "molecules": ["NF₃, nitrogen trifluoride"], "series": [{"series": "A molecule breaks one of its bonds on a bare surface (the surface: bare Re(0001))", "what_changes": "the etchant", "here": "NF₃"}, {"series": "A molecule breaks one of its bonds on a bare surface (the etchant: NF₃)", "what_changes": "the surface and its site", "here": "bare Re(0001)"}], "method": {"slab": "The slab was cut from the bulk crystal, with 4 atomic layers. The lowest 2 are held at the bulk's places. For this record DFT relaxed all but the 32 held atoms of the slab's 64 (Re₆₄), in a periodic cell of 11.01 by 11.01 Å at 120° (1.05 nm²) that is 25 Å high.", "dft": "Plane-wave PAW DFT, with a cutoff of 570 eV (around which the plane waves fade out), a 3×3 mesh of k-points centred on Γ, Gaussian smearing of 0.2 eV and a dipole correction. Each gas is one molecule in a box, at the same cutoff. Structures were converged on r²SCAN+rVV10's own forces, to 0.03 eV/Å unless a doubt says otherwise, by our optimiser, in which a learned potential only chooses the next point. Each energy is then a single point with a search for lower electronic states, magnetic ones included. The values in rev-vdW-DF2 and RPBE are such single points on r²SCAN+rVV10's structures, and not those methods' own minima or saddles. RPBE has no dispersion term, so can put a state that dispersion binds, as it does a large adsorbed molecule, far too high.", "search": "Paths were searched with the potential PET-MAD (PET-MAD-S 1.6, learned from r²SCAN without spin), with D3(BJ) added. From 2 choices of reacting atoms it relaxed 80 poses with the bonds half made, tried to climb from 16 of them to saddles, and drove the bonds from 10 other starts, and found 10 paths, repeats included. The choices were of these sorts: with only F drawn to Re; with F drawn to Re and N to Re. One of the lowest paths was then tried in DFT. Each saddle has a negative curvature in DFT, and was followed down on both sides. A lower path, or another reaction altogether, may exist. Any barrier between the gas and the path's start wasn't searched for in DFT. Beside those counts, a second search from 38 new starts, with another learned potential, offered DFT no further path. The lowest product was sought from poses of the whole gas, and then by 604 relaxations in another learned potential, with the fragments set down at random sites or as in like cases' products. DFT relaxed 4 of the forms that those searches gave, and 2 more, built by rule from this or like cases' products. The times that are listed leave out those searches' runs on the potentials.", "zero_point_terms": "They are harmonic, from the vibrations of 5 atoms at and around the reacting bonds, with all the others held.", "warnings": "The optimiser's points go through the program's interface for dynamics, which can warn of a trajectory's energy whenever the search jumps to an unrelated structure. A real change of electronic state at a given structure shows against its single point, and is then listed as a doubt."}, "known_errors": ["This sort of step hasn't been checked against measurements. Where 17 saddles from the same search were set against experiments, mostly for small molecules on silicon and metals, r²SCAN+rVV10's energy from the gas was off by 0.38 eV on average (70% of their mean size), and too low in 16. In a related check of 14 measured bonds of H, O, Cl and I atoms to metals, r²SCAN+rVV10 overbound by a mean 12% (28% in the four with a halogen), where RPBE erred by 5%.", "In a random 44 steps with a whole barrier, a harder search from another seed moved that by a mean 0.04 eV (3%), and lowered no highest saddle by over 0.05 eV, but in two it found only a barrier 0.3 or 0.5 eV (5 or 48%) higher. Of eight with a partial or stray path, it lowered one by 1.05 eV (75% of those barriers' mean). Of 11 with no barrier, it gave a saddle in one. ", "Energies are electronic ones, extrapolated to no smearing, with no zero-point, thermal or entropy terms and no spin–orbit coupling. They hold for this slab and coverage, and the slab's size wasn't varied for this case."], "reacting_bonds": {"mechanism_searched": "One N–F bond parts. The halves were drawn towards open atoms of the surface, but are free to end anywhere, or to part further.", "site_and_mechanism": "with only F drawn to Re", "bonds_to_break": ["F66–N65"], "pairs_that_the_search_drew_together": ["Re49–F66"]}, "outcome": "One saddle was found on the path. The lowest product found with no other bond of the gas parted is F (on 3 Re) + NF₂ (on 1 Re). At another site the product's fragments didn't hold, but parted further as DFT relaxed them, for a reaction energy of -7.08 eV in r²SCAN+rVV10.", "values": [{"quantity": "barrier", "definition": "The energy of the saddle less that of the path's start.", "eV": {"r²SCAN+rVV10": 0.04, "rev-vdW-DF2": -0.02, "RPBE": 0.01}, "agreement": "The slab's 2 methods with dispersion lie on both sides of zero, and span 0.06 eV.", "zero_point_term_to_add_eV": {"r²SCAN+rVV10": -0.04}}, {"quantity": "saddle's energy from the gas", "definition": "The energy of the saddle less that of the reactants apart. It's negative where the saddle lies below the gas's level.", "eV": {"r²SCAN+rVV10": -0.57, "rev-vdW-DF2": -0.45, "RPBE": 0.26}, "agreement": "The slab's 2 methods with dispersion agree on the sign, and span 0.12 eV, or 21% of r²SCAN+rVV10's value. RPBE, without dispersion, has the opposite sign to r²SCAN+rVV10.", "zero_point_term_to_add_eV": {"r²SCAN+rVV10": -0.04}}, {"quantity": "reverse barrier", "definition": "The energy of the saddle less that of the path's end.", "eV": {"r²SCAN+rVV10": 2.55, "rev-vdW-DF2": 2.4, "RPBE": 2.48}, "agreement": "The slab's 2 methods with dispersion span 0.15 eV, or 6% of r²SCAN+rVV10's value.", "zero_point_term_to_add_eV": {"r²SCAN+rVV10": -0.01}}, {"quantity": "largest rise", "definition": "Each method's own largest rise from one state to a later one, between the reactants and the products, among the states that it calculated. In r²SCAN+rVV10 it's from the path's start to the saddle.", "eV": {"r²SCAN+rVV10": 0.04, "rev-vdW-DF2": 0.0, "RPBE": 0.26}, "agreement": "The slab's 2 methods with dispersion span 0.04 eV.", "zero_point_term_to_add_eV": {"r²SCAN+rVV10": -0.04}}, {"quantity": "adsorption energy", "definition": "The energy of the path's start less that of the reactants apart. It's negative where the gas binds, before it reacts. Only places near the reacting sites were searched.", "eV": {"r²SCAN+rVV10": -0.6, "rev-vdW-DF2": -0.43, "RPBE": 0.24}, "agreement": "The slab's 2 methods with dispersion agree on the sign, and span 0.17 eV, or 28% of r²SCAN+rVV10's value. RPBE, without dispersion, has the opposite sign to r²SCAN+rVV10.", "zero_point_term_to_add_eV": {"r²SCAN+rVV10": 0.0}}, {"quantity": "reaction energy", "definition": "The energy of the path's end less that of the reactants apart. It's negative where the step releases energy. The product is the minimum in which this path ends, and may not be the lowest.", "eV": {"r²SCAN+rVV10": -3.12, "rev-vdW-DF2": -2.85, "RPBE": -2.22}, "agreement": "The slab's 2 methods with dispersion agree on the sign, and span 0.27 eV, or 9% of r²SCAN+rVV10's value. RPBE, without dispersion, has the same sign as r²SCAN+rVV10.", "zero_point_term_to_add_eV": {"r²SCAN+rVV10": -0.03}}, {"quantity": "reaction energy to the lowest product found"}], "rate_constants": {"about": "log₁₀ of rates in s⁻¹ over one saddle at one site, by harmonic transition-state theory. Each takes its method's energies, and r²SCAN+rVV10's quantum vibrations of the atoms that the zero-point terms cover, with those under 50 cm⁻¹ raised to that. The spread is that of the methods with dispersion. It isn't the whole error, since tunnelling, other paths, anharmonic motion and the other atoms' entropy are left out. None is given where a barrier is too low for the theory, or from a molecule that the method binds by under 3kT. They haven't been checked against measurements, and aren't rates of growth or etching.", "tables": [{"of": "Backwards from the path's end over the saddle.", "rates": [{"celsius": 25, "log10_per_second": {"r²SCAN+rVV10": -31.0, "rev-vdW-DF2": -28.3, "RPBE": -29.7}, "spread_in_decades": 2.7}, {"celsius": 250, "log10_per_second": {"r²SCAN+rVV10": -12.5, "rev-vdW-DF2": -11.0, "RPBE": -11.8}, "spread_in_decades": 1.5}, {"celsius": 600, "log10_per_second": {"r²SCAN+rVV10": -2.6, "rev-vdW-DF2": -1.8, "RPBE": -2.2}, "spread_in_decades": 0.8}]}]}, "notes": ["In the potential, 10 of the 10 paths that were found reached the product with no saddle."], "states": {"about": "All of these are r²SCAN+rVV10's, unless a key names another method. An atom's number is its place in the cell, and a bonded neighbour is any atom within about 1.3 times the sum of the covalent radii, which at a saddle can be a mere contact. Energies count from the surface before the step, with any arriving gas far away. An imaginary wavenumber is from DFT's curvature along a direction that the optimiser's model gave, so its size is a lower limit. Where a molecule has no bound empty level, its LUMO is a state of its box. A d band's centre is taken from 10 eV below the Fermi level to 5 eV above. The dipole is the whole cell's, and is positive where its positive end is on top.", "in_order": [{"state": "the surface before the step", "is": "a minimum", "bonded_neighbours_Å": {"Re49": "9 Re at 2.62 to 2.75"}, "bader_charges_e": {"Re49": -0.08}, "work_function_eV": 5.12, "d_band_centres_from_the_fermi_level_eV": {"Re49": -0.62}, "dipole_e_Å": 0.11}, {"state": "the arriving gas", "is": "a molecule of NF₃", "lengths_Å": {"F66–N65": 1.38}, "bonded_neighbours_Å": {"N65": "F67 1.38, F68 1.38, F66 1.38", "F66": "N65 1.38"}, "bader_charges_e": {"N65": 0.88, "F66": -0.29}, "homo_lumo_gap_eV": {"r²SCAN+rVV10": 8.08}}, {"state": "the path's start", "is": "a minimum", "energy_eV": -0.6, "lengths_Å": {"F66–N65": 1.4, "Re49–F66": 3.42}, "bonded_neighbours_Å": {"Re49": "9 Re at 2.61 to 2.77", "N65": "F66 1.40, F67 1.40, F68 1.40, Re64 2.20", "F66": "N65 1.40"}, "bader_charges_e": {"Re49": -0.06, "N65": 0.68, "F66": -0.29, "sum over the atoms from the gas": -0.19}, "work_function_eV": 4.93, "dipole_e_Å": 0.22, "other_bonds_since_the_reactants": "Re64–N65 formed"}, {"state": "the saddle", "is": "a saddle", "energy_eV": -0.57, "lengths_Å": {"F66–N65": 1.53, "Re49–F66": 3.01}, "imaginary_wavenumber_per_cm": 287, "bonded_neighbours_Å": {"Re49": "9 Re at 2.61 to 2.77", "N65": "F67 1.39, F68 1.39, F66 1.53, Re64 2.09", "F66": "N65 1.53"}, "bader_charges_e": {"Re49": -0.01, "N65": 0.57, "F66": -0.35, "sum over the atoms from the gas": -0.35}, "work_function_eV": 5.11, "dipole_e_Å": 0.12, "other_bonds_since_the_reactants": "Re64–N65 formed"}, {"state": "the path's end", "is": "a minimum", "energy_eV": -3.12, "lengths_Å": {"F66–N65": 3.01, "Re49–F66": 1.91}, "bonded_neighbours_Å": {"Re49": "F66 1.91, 9 Re at 2.74 to 2.85", "N65": "F67 1.39, F68 1.40, Re64 1.89", "F66": "Re49 1.91"}, "bader_charges_e": {"Re49": 0.39, "N65": 0.15, "F66": -0.64, "sum over the atoms from the gas": -1.11}, "work_function_eV": 5.44, "dipole_e_Å": -0.08, "other_bonds_since_the_reactants": "Re64–N65 formed"}]}, "structures": {"about": "Positions in Å of the reacting groups and the atoms that hold them, with the vacuum along +z. The minima and saddles are r²SCAN+rVV10's. The slab is periodic in its plane, so two bonded atoms may be printed a cell apart.", "the path's start": "Re49 1.39 0.81 12.60; Re64 0.00 -1.59 12.70; N65 0.00 -1.59 14.90; F66 0.09 -0.35 15.54; F67 -1.12 -2.12 15.55; F68 1.02 -2.29 15.55", "the saddle": "Re49 1.38 0.80 12.60; Re64 0.00 -1.58 12.72; N65 0.08 -1.44 14.80; F66 0.49 -0.06 15.34; F67 -1.06 -1.62 15.57; F68 1.00 -2.19 15.52", "the path's end": "Re49 1.40 0.83 12.84; Re64 -0.04 -1.64 12.87; N65 -0.19 -1.72 14.76; F66 1.41 0.83 14.75; F67 -0.77 -0.83 15.64; F68 0.13 -2.77 15.62"}, "run_times": ["search for the step's paths with the learned potential PET-MAD and D3(BJ) (68 atoms): 669 s on 16 vCPUs (Intel Xeon).", "starts for a second search with the learned potential PET-MAD and D3(BJ) (68 atoms): 282 s on 8 vCPUs (AMD EPYC).", "searches for saddles and their ends with a learned potential, and not DFT (68 atoms): 65 s on one shared H100.", "r²SCAN+rVV10 relaxation, with the learned potential PET-MAD choosing the steps, 7 runs (64 to 68 atoms): 285 to 1,553 s each on 16 vCPUs (AMD EPYC 9755, Intel Xeon, Intel Xeon 6975P-C).", "r²SCAN+rVV10 single point, with a search for lower electronic states, 10 runs (64 to 68 atoms): 738 to 1,603 s each on 16 vCPUs (AMD EPYC, AMD EPYC 9755, Intel Xeon, Intel Xeon 6975P-C).", "r²SCAN+rVV10 relaxation of a molecule in the DFT code, with the learned potential PET-MAD choosing the steps (4 atoms): 17 s on 8 vCPUs (AMD EPYC).", "r²SCAN+rVV10 single point of a molecule in the DFT code, with a search for lower electronic states (4 atoms): 14 s on 8 vCPUs (AMD EPYC).", "r²SCAN+rVV10 search for saddles and their ends in the DFT code, with the learned potential PET-MAD choosing the steps (68 atoms): 4,581 s on 16 vCPUs (AMD EPYC).", "rev-vdW-DF2 single point, with a search for lower electronic states, 2 runs (64 to 68 atoms): 436 to 568 s each on 16 vCPUs (AMD EPYC, AMD EPYC 9755).", "RPBE single point, with a search for lower electronic states, 2 runs (64 to 68 atoms): 336 to 580 s each on 16 vCPUs (AMD EPYC, AMD EPYC 9755).", "rev-vdW-DF2 single point of a molecule in the DFT code, with a search for lower electronic states (4 atoms): 11 s on 8 vCPUs (AMD EPYC).", "RPBE single point of a molecule in the DFT code, with a search for lower electronic states (4 atoms): 6 s on 8 vCPUs (AMD EPYC).", "rev-vdW-DF2 single points on 3 structures in the DFT code, with a search for lower electronic states (68 atoms): 1,171 s on 16 vCPUs (AMD EPYC).", "RPBE single points on 3 structures in the DFT code, with a search for lower electronic states (68 atoms): 3,300 s on 16 vCPUs (Intel Xeon).", "r²SCAN+rVV10 force constants by finite differences in the DFT code, 4 runs (64 to 68 atoms): 219 to 2,181 s each on 16 vCPUs (AMD EPYC, Intel Xeon).", "r²SCAN+rVV10 force constants by finite differences in the DFT code (4 atoms): 47 s on 8 vCPUs (AMD EPYC)."]}